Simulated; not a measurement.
{"title": "The residual resistivity of Al (fcc) with Si on sites of Al, 5.8 for each 100 of all its sites", "composition, at.%": {"Al": 94.2, "Si": 5.8}, "the perfect crystal": "Al (fcc), Fm-3m (225)", "series": ["The residual resistivity of Al (fcc) with Si on sites of Al", "The residual resistivity of Al (fcc) with defects, about 6 for each 100 of all the crystal's sites", "The residual resistivity of metals with Si on sites of the host, about 6 for each 100 of all the crystal's sites"], "method": "The Kubo–Greenwood formula, summed by our own script on the levels and velocities of plane-wave PAW DFT in VASP 6.6.1, in r²SCAN, PBEsol and LDA, all on structures that PBEsol relaxed at 400 eV on 2×2×2 k-points. Each method has one self-consistent run on each cell, on 8 other inequivalent k-points, at 400 eV, with a Gaussian smearing of 0.1 eV and the PBE PAW datasets Al and Si. The runs have no spin, and no moments were tried. A periodic cell conducts perfectly by itself, so each one's conductivity, as a mean over directions, was summed with an added scattering rate η of 0.1 to 0.5 eV (a Lorentzian's half width), and fitted to 1/(ρ + aη) + cη. The result is the cells' mean ρ, and the extrapolation is our own. The atoms are at rest, so it leaves out phonons, as well as grain boundaries, surfaces, spin–orbit coupling and localisation beyond the cell.", "structures found by": "Three supercells of different shapes each had 208 Al sites. In each, 12 random Al atoms were replaced by Si. Each cell was shaken and relaxed on the learned potential PET-MAD, and PBEsol then relaxed its atoms and its cell. The disorder is frozen in, and wasn't annealed. We didn't calculate whether the crystal would hold so much, or would hold it in this form, so a real film may instead have other defects, clusters or a second phase.", "our tests": "We compared about 680 of our results with about 3 defects for each 100 sites, in PBEsol, with the dilute limit by another method and program, which they needn't match exactly. In hosts with ample carriers, about 530 defects with no spin gave a median of 0.99 times that limit, with four fifths between 0.78 and 1.22 times, and all between 0.3 and 2.5. Another 70 weak scatterers, whose limit is under 5 µΩ·cm, gave 0.8 to 2.3 times, and 34 that were run with spin 0.2 to 1.9. In semimetals and other hosts with few carriers, 46 gave 0.1 to 3.3 times. That leaves out the cases that we call unresolved and ten whose guests lay in another place, and no larger amount was compared. The functionals share these errors, so their spread is no bound on them.", "lab check": "This method narrowly passed its lab check on crystals. r²SCAN (or PBEsol, for three with moments) was off by a factor of 1.32 on average, where our limit for passing is 1.35, against the measured residual resistivities of 21 crystals with 2 to 26% of vacancies or solutes. It gave 0.6 to 1.3 times the measured value, but 3.5 times for one nitride whose perfect crystal is unstable. It put in the right order all ten pairs that differ only in amount, and whose measured values differ by over 20%. None had interstitials or exchanged atoms, and none was of NiAl, TiN, Ru, Mo, Rh or Ir.", "results": {"r²SCAN": {"the residual resistivity, in µΩ·cm": 3.2, "the same from each cell alone, µΩ·cm": [3.8, 2.7, 3.0], "the same from η of 0.2 to 0.6 eV, µΩ·cm": 3.5, "the same for the perfect crystal, which should give zero, µΩ·cm": 0.0, "states at the Fermi level, per eV and atom": 0.38, "the perfect crystal's states there": 0.41}, "PBEsol": {"the residual resistivity, in µΩ·cm": 2.8, "the same from each cell alone, µΩ·cm": [3.3, 2.4, 2.7], "the same from η of 0.2 to 0.6 eV, µΩ·cm": 3.1, "the same for the perfect crystal, which should give zero, µΩ·cm": 0.1, "states at the Fermi level, per eV and atom": 0.41, "the perfect crystal's states there": 0.43}, "LDA": {"the residual resistivity, in µΩ·cm": 2.7, "the same from each cell alone, µΩ·cm": [3.3, 2.4, 2.6], "the same from η of 0.2 to 0.6 eV, µΩ·cm": 3.0, "the same for the perfect crystal, which should give zero, µΩ·cm": 0.1, "states at the Fermi level, per eV and atom": 0.41, "the perfect crystal's states there": 0.42}}, "the methods' range, as % of their mean": 17, "the resistivity over the number of defects for each 100 of all the sites, µΩ·cm": {"r²SCAN": 0.55, "PBEsol": 0.49, "LDA": 0.47}, "each element's rough share of the states at the Fermi level within the atoms' spheres, in r²SCAN, %": {"Al": 91, "Si": 9}, "the relaxed cells, in PBEsol": {"density, g/cm³": 2.8, "the perfect crystal's density, g/cm³": 2.76, "swelling over the perfect crystal with as many sites, % by volume (unsure by 0.5 points or more)": -1.0, "the largest principal strain of any cell against the perfect crystal, at equal volumes, % (unsure by up to 2 points)": 1.2, "rms move of the atoms from their sites, Å": 0.03, "shortest and typical distance from an atom of the first element to the nearest of the second, Å": {"Si–Si": [2.91, 3.63], "Si–Al": [2.74, 2.78], "Al–Al": [2.75, 2.81]}}, "the first cell": {"vectors, Å": [[3.932, -9.95, 9.985], [4.075, -8.071, -12.15], [13.947, 5.985, -0.059]], "atoms, Å": [["Al", 18.01, -4.08, -10.21], ["Al", 18.0, -6.07, -8.2], ["Al", 17.99, -8.06, -6.19], ["Al", 15.99, -12.04, -4.18], ["Al", 17.98, -10.06, -4.18], ["Al", 19.96, -8.04, -4.2], ["Al", 15.96, -14.02, -2.17], ["Al", 19.94, -10.05, -2.2], ["Al", 12.01, -6.05, -10.17], ["Al", 14.02, -4.06, -10.19], ["Al", 16.0, -2.06, -10.2], ["Al", 10.03, -10.06, -8.16], ["Al", 12.0, -8.07, -8.17], ["Al", 14.0, -6.06, -8.18], ["Al", 16.0, -4.06, -8.17], ["Al", 10.03, -12.04, -6.19], ["Al", 12.02, -10.09, -6.2], ["Al", 14.0, -8.07, -6.18], ["Al", 15.99, -6.06, -6.18], ["Al", 18.0, -4.06, -6.17], ["Al", 10.01, -14.02, -4.17], ["Al", 12.01, -12.03, -4.18], ["Al", 14.0, -10.04, -4.16], ["Al", 15.99, -8.04, -4.16], ["Al", 17.98, -6.03, -4.17], ["Al", 10.0, -16.02, -2.16], ["Al", 11.99, -14.01, -2.16], ["Al", 13.98, -12.03, -2.15], ["Al", 15.98, -10.04, -2.16], ["Al", 17.95, -8.04, -2.16], ["Al", 15.96, -12.02, -0.17], ["Al", 17.94, -10.02, -0.18], ["Al", 19.94, -8.02, -0.18], ["Al", 6.06, -8.06, -10.14], ["Al", 8.05, -6.05, -10.14], ["Al", 9.95, -3.98, -10.06], ["Al", 6.04, -10.06, -8.15], ["Al", 8.05, -8.06, -8.13], ["Al", 10.02, -6.06, -8.14], ["Al", 12.0, -4.05, -8.16], ["Al", 14.01, -2.06, -8.16], ["Al", 16.0, -0.06, -8.15], ["Al", 6.04, -12.03, -6.13], ["Al", 8.02, -10.03, -6.14], ["Al", 11.99, -6.06, -6.15], ["Al", 13.99, -4.05, -6.16], ["Al", 15.99, -2.05, -6.14], ["Al", 8.01, -12.01, -4.15], ["Al", 10.0, -10.03, -4.17], ["Al", 11.99, -8.05, -4.17], ["Al", 13.99, -6.04, -4.15], ["Al", 15.98, -4.04, -4.14], ["Al", 8.01, -14.02, -2.14], ["Al", 10.0, -12.01, -2.15], ["Al", 11.99, -10.03, -2.14], ["Al", 13.99, -8.05, -2.13], ["Al", 15.97, -6.04, -2.14], ["Al", 17.97, -4.03, -2.16], ["Al", 8.0, -16.0, -0.14], ["Al", 10.01, -14.0, -0.13], ["Al", 13.97, -10.04, -0.13], ["Al", 17.93, -6.04, -0.16], ["Al", 15.94, -10.01, 1.85], ["Al", 17.93, -8.01, 1.83], ["Al", 4.05, -8.05, -8.13], ["Al", 6.05, -6.05, -8.11], ["Al", 6.03, -8.05, -6.11], ["Al", 8.02, -6.05, -6.13], ["Al", 10.0, -4.03, -6.17], ["Al", 12.0, -2.04, -6.14], ["Al", 14.01, -0.05, -6.12], ["Al", 8.0, -8.04, -4.14], ["Al", 9.99, -6.04, -4.15], ["Al", 11.98, -4.03, -4.14], ["Al", 14.0, -2.02, -4.13], ["Al", 6.01, -12.01, -2.13], ["Al", 7.99, -10.02, -2.14], ["Al", 9.99, -8.02, -2.14], ["Al", 11.98, -6.02, -2.13], ["Al", 13.97, -4.02, -2.13], ["Al", 15.96, -2.01, -2.13], ["Al", 8.0, -12.01, -0.12], ["Al", 9.98, -10.02, -0.13], ["Al", 11.98, -8.02, -0.12], ["Al", 13.97, -6.03, -0.13], ["Al", 15.95, -4.02, -0.14], ["Al", 7.99, -14.0, 1.89], ["Al", 10.02, -12.02, 1.86], ["Al", 11.99, -10.04, 1.86], ["Al", 13.96, -8.02, 1.87], ["Al", 15.94, -6.02, 1.86], ["Al", 17.93, -4.01, 1.87], ["Al", 13.94, -9.99, 3.88], ["Al", 15.93, -8.0, 3.87], ["Al", 17.92, -6.0, 3.87], ["Al", 4.03, -6.05, -6.09], ["Al", 6.03, -4.05, -6.09], ["Al", 8.04, -2.06, -6.14], ["Al", 4.03, -8.03, -4.09], ["Al", 6.01, -6.04, -4.1], ["Al", 8.0, -4.03, -4.1], ["Al", 9.98, -2.04, -4.11], ["Al", 11.99, -0.04, -4.1], ["Al", 13.99, 1.94, -4.1], ["Al", 6.0, -8.03, -2.11], ["Al", 7.99, -6.02, -2.11], ["Al", 9.97, -4.01, -2.11], ["Al", 11.97, -2.03, -2.1], ["Al", 13.98, -0.03, -2.1], ["Al", 5.99, -10.01, -0.1], ["Al", 7.99, -8.01, -0.1], ["Al", 9.97, -6.01, -0.1], ["Al", 11.96, -4.02, -0.1], ["Al", 13.96, -2.01, -0.1], ["Al", 5.99, -12.0, 1.91], ["Al", 7.99, -10.01, 1.9], ["Al", 9.97, -8.0, 1.9], ["Al", 11.95, -6.01, 1.9], ["Al", 13.94, -4.01, 1.9], ["Al", 15.94, -2.0, 1.88], ["Al", 7.98, -11.99, 3.91], ["Al", 9.97, -10.0, 3.89], ["Al", 11.94, -8.0, 3.9], ["Al", 13.93, -6.0, 3.9], ["Al", 15.92, -3.99, 3.89], ["Al", 13.91, -7.98, 5.91], ["Al", 15.92, -5.99, 5.91], ["Al", 17.91, -3.99, 5.9], ["Al", 15.99, 1.94, -6.13], ["Al", 4.01, -4.03, -4.08], ["Al", 6.03, -2.03, -4.08], ["Al", 8.0, -0.05, -4.08], ["Al", 4.0, -6.01, -2.08], ["Al", 6.01, -4.01, -2.08], ["Al", 9.97, -0.03, -2.08], ["Al", 11.96, 1.98, -2.08], ["Al", 13.96, 3.97, -2.08], ["Al", 3.98, -7.99, -0.08], ["Al", 5.98, -6.0, -0.09], ["Al", 7.97, -4.0, -0.09], ["Al", 9.96, -2.01, -0.09], ["Al", 11.96, -0.01, -0.08], ["Al", 13.96, 1.97, -0.08], ["Al", 5.98, -7.99, 1.92], ["Al", 7.97, -5.99, 1.92], ["Al", 9.95, -4.0, 1.93], ["Al", 11.94, -2.01, 1.92], ["Al", 13.95, 0.0, 1.91], ["Al", 5.98, -9.98, 3.93], ["Al", 7.97, -7.97, 3.93], ["Al", 9.93, -5.94, 3.94], ["Al", 11.93, -4.0, 3.94], ["Al", 13.93, -1.99, 3.92], ["Al", 15.92, 0.01, 3.92], ["Al", 5.97, -11.98, 5.93], ["Al", 7.96, -9.97, 5.93], ["Al", 9.94, -7.97, 5.92], ["Al", 11.92, -5.97, 5.93], ["Al", 13.92, -3.98, 5.93], ["Al", 15.91, -1.98, 5.92], ["Al", 11.91, -7.97, 7.94], ["Al", 13.89, -5.96, 7.95], ["Al", 15.89, -3.98, 7.94], ["Al", 2.02, -4.04, -2.05], ["Al", 4.01, -2.02, -2.06], ["Al", 6.01, -0.02, -2.05], ["Al", 3.98, -4.02, -0.05], ["Al", 5.99, -2.01, -0.06], ["Al", 7.97, -0.02, -0.06], ["Al", 9.96, 1.99, -0.05], ["Al", 11.94, 4.0, -0.06], ["Al", 3.97, -5.99, 1.94], ["Al", 5.97, -3.99, 1.96], ["Al", 7.96, -2.01, 1.95], ["Al", 9.94, -0.01, 1.96], ["Al", 11.94, 1.99, 1.95], ["Al", 3.97, -7.98, 3.95], ["Al", 5.96, -5.98, 3.94], ["Al", 9.91, -2.04, 3.97], ["Al", 11.92, -0.01, 3.95], ["Al", 5.96, -7.96, 5.95], ["Al", 7.97, -5.92, 5.93], ["Al", 11.92, -1.99, 5.96], ["Al", 5.95, -9.96, 7.95], ["Al", 7.94, -7.95, 7.95], ["Al", 9.93, -5.96, 7.95], ["Al", 2.0, -2.01, -0.03], ["Al", 3.99, 0.01, -0.02], ["Al", 5.98, 2.02, 0.0], ["Al", 1.98, -4.0, 1.96], ["Al", 3.98, -1.99, 1.98], ["Al", 5.96, 0.01, 1.98], ["Al", 3.96, -3.97, 3.97], ["Al", 3.96, -5.96, 5.98], ["Al", 3.94, -7.96, 7.99], ["Al", 13.95, 5.98, -0.06], ["Si", 17.95, -12.04, -2.2], ["Si", 10.03, -8.06, -6.16], ["Si", 11.96, -11.97, -0.19], ["Si", 15.95, -8.03, -0.14], ["Si", 14.0, -11.96, 1.88], ["Si", 8.0, -4.09, -8.09], ["Si", 6.01, -10.03, -4.12], ["Si", 15.99, -0.05, -4.11], ["Si", 15.94, -0.03, -0.12], ["Si", 7.98, -2.02, -2.09], ["Si", 7.91, -4.0, 3.92], ["Si", 9.96, -3.96, 6.01]]}, "run_times": ["relaxations with the learned potential PET-MAD, and not DFT, 4 runs (208 atoms): 22 to 49 s each on 4 vCPUs (AMD EPYC, Intel Xeon).", "PBEsol relaxation, in VASP, 4 runs (208 atoms): 243 to 764 s each on 32 vCPUs (AMD EPYC).", "r²SCAN single point with optical matrix elements, in VASP, 6 runs (208 atoms): 614 to 2,263 s each on 32 vCPUs (AMD EPYC, Intel Xeon).", "PBEsol single point with optical matrix elements, in VASP, 6 runs (208 atoms): 307 to 1,089 s each on 32 vCPUs (AMD EPYC, Intel Xeon).", "LDA single point with optical matrix elements, in VASP, 6 runs (208 atoms): 200 to 1,311 s each on 32 vCPUs (AMD EPYC)."]}